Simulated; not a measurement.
{"formula": "Nb2Rh2InSb", "space_group": "I-42d", "property": "Raman spectrum", "method": {"name": "harmonic modes at Γ, from force constants, Born charges and Raman tensors by perturbation theory in r²SCAN, with Placzek's formula for a powder's areas at 532 nm and 300 K, off resonance", "program": "The DFT code, with our own scripts for the modes, their symmetries and their areas", "known_error": "In our tests on 40 insulators, half of 110 measured Raman lines were met within 1.4%, and nine in ten within 7%."}, "notes": ["Strongest means of largest area. Widths aren't calculated, and a narrow line may stand taller.", "Only a few kinds of bond are examined in naming a mode's motion, so it may also stretch others.", "Stability away from Γ wasn't calculated.", "The values leave out spin–orbit coupling.", "The remaining notes are on the crystal's structure and ground state.", "In an intermetallic compound, boride, carbide or silicide of a transition metal, the gap in r²SCAN can be too wide as well as too narrow."], "caution": "Some of these results are doubtful; see the notes after them.", "values": {"lines_allowed_by_symmetry": 20, "strongest_line_cm-1": null, "strongest_line_percent_of_area": null, "strongest_line_efficiency_1e-9_per_cm_per_sr": null, "total_efficiency_1e-9_per_cm_per_sr": null, "lines": [{"frequency_cm-1": 97, "symmetry": "E", "area_percent_of_strongest": null, "kinetic_energy_and_motion": "Sb 45%, Rh 34%"}, {"frequency_cm-1": 100, "symmetry": "E", "area_percent_of_strongest": null, "kinetic_energy_and_motion": "In 57%, Rh 26%"}, {"frequency_cm-1": 119, "symmetry": "B1", "area_percent_of_strongest": null, "kinetic_energy_and_motion": "In 56%, Nb 31%"}, {"frequency_cm-1": 122, "symmetry": "E", "area_percent_of_strongest": null, "kinetic_energy_and_motion": "Sb 39%, Nb 32%, In 28%"}, {"frequency_cm-1": 126, "symmetry": "B2", "area_percent_of_strongest": null, "kinetic_energy_and_motion": "Sb 36%, In 32%, Rh 31%"}, {"frequency_cm-1": 129, "symmetry": "B1", "area_percent_of_strongest": null, "kinetic_energy_and_motion": "Sb 55%, Rh 28%"}, {"frequency_cm-1": 164, "symmetry": "E", "area_percent_of_strongest": null, "kinetic_energy_and_motion": "Nb 57%, Rh 41%"}, {"frequency_cm-1": 177, "symmetry": "E", "area_percent_of_strongest": null, "kinetic_energy_and_motion": "Nb 56%, Rh 40%"}, {"frequency_cm-1": 180, "symmetry": "A1", "area_percent_of_strongest": null, "kinetic_energy_and_motion": "Rh 71%, Nb 29%"}, {"frequency_cm-1": 184, "symmetry": "E", "area_percent_of_strongest": null, "kinetic_energy_and_motion": "Nb 53%, In 29%, Sb 19%"}, {"frequency_cm-1": 185, "symmetry": "B2", "area_percent_of_strongest": null, "kinetic_energy_and_motion": "Nb 50%, In 35%"}, {"frequency_cm-1": 192, "symmetry": "A1", "area_percent_of_strongest": null, "kinetic_energy_and_motion": "Nb 71%, Rh 29%"}, {"frequency_cm-1": 215, "symmetry": "E", "area_percent_of_strongest": null, "kinetic_energy_and_motion": "Rh 43%, Nb 35%, In 21%"}, {"frequency_cm-1": 219, "symmetry": "B2", "area_percent_of_strongest": null, "kinetic_energy_and_motion": "Rh 71%, Nb 17%"}, {"frequency_cm-1": 221, "symmetry": "B1", "area_percent_of_strongest": null, "kinetic_energy_and_motion": "Rh 50%, In 29%, Nb 20%"}, {"frequency_cm-1": 222, "symmetry": "E", "area_percent_of_strongest": null, "kinetic_energy_and_motion": "Rh 37%, Nb 32%, In 20%"}, {"frequency_cm-1": 226, "symmetry": "B2", "area_percent_of_strongest": null, "kinetic_energy_and_motion": "Rh 66%, Sb 29%; stretches Rh–Sb"}, {"frequency_cm-1": 229, "symmetry": "B1", "area_percent_of_strongest": null, "kinetic_energy_and_motion": "Nb 45%, Sb 34%, Rh 19%; stretches Rh–Sb"}, {"frequency_cm-1": 232, "symmetry": "E", "area_percent_of_strongest": null, "kinetic_energy_and_motion": "Rh 31%, Nb 30%, Sb 28%; stretches Rh–Sb"}, {"frequency_cm-1": 236, "symmetry": "E", "area_percent_of_strongest": null, "kinetic_energy_and_motion": "Nb 54%, Sb 30%"}], "optical_modes_by_where_symmetry_allows_them": {"Raman": "2A1 + 4B1", "Raman and infrared": "4B2 + 10E", "neither Raman nor infrared": "3A2"}, "mean_electronic_permittivity": 22.64}, "structure": {"cell": {"a": 6.16, "c": 12.345}, "sites": [["Nb", "8c", 0, 0, 0.2467], ["Rh", "8d", 0.2591, 0.25, 0.125], ["In", "4a", 0, 0, 0], ["Sb", "4b", 0, 0, 0.5]], "relaxed_in": "r²SCAN", "starting_structure": "a calculated one from the Open Quantum Materials Database"}, "ground_state": {"method": "r²SCAN", "program": "dft", "energy_above_hull_meV_per_atom": 0, "magnetic_order": "none"}, "notes_on_the_results": {"notes": ["In r²SCAN the least direct gap is only 0.48 eV, under our limit of 0.7 eV, below which a response of third order depends strongly on the gap, and may not be converged. So the lines' areas are unsettled, and nothing that rests on them counts as a value.", "By the unsettled areas, the line of largest area, at 184 cm⁻¹ and of symmetry E, has an efficiency of 13342 × 10⁻⁹ per cm and steradian, and 35% of the area of all the transverse lines. Together, they have 38513 × 10⁻⁹ per cm and steradian.", "A spectrum might not resolve the strongest and the line at 184.9 cm⁻¹. As one line, they would have an efficiency of 20018 × 10⁻⁹ per cm and steradian, but only vibrations that symmetry makes equal count as one line here.", "With a least direct gap of only 0.48 eV in r²SCAN, the Raman strengths are rough, and in our test a gap of 1.2 eV gave ZnO the wrong strongest line. They grow fast as a gap narrows, so any error in the gap shows in them, and a laser of 2.33 eV that is near the real gap, or above it, gives other strengths, by resonance.", "Polar modes are given at their transverse frequencies, with only the Raman area that is scattered within about 15 cm⁻¹ of those. Their longitudinal and oblique waves scatter at other frequencies, up to 261 cm⁻¹, and are left out of the lines, the total and the shares."]}, "run_times": {"this_property": ["r²SCAN DFPT Γ-point phonons, permittivity and Born charges with their ground state (12 atoms, 200 k-points, further k-points of its own for the field's response): 2.5 min on 16 vCPUs (Intel Xeon).", "r²SCAN DFPT Raman tensors and χ⁽²⁾ with their ground state (12 atoms, 4×4×4 k-mesh, 7×7×7 k-mesh for the density and further k-points of its own for the field's response): 6.5 min on 16 vCPUs (AMD EPYC).", "Together these used 2.4 vCPU-hours."]}}